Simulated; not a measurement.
{"property": "capture of carriers at a defect's level", "host": "rock-salt MgO", "formula": "MgO", "space_group": "Fm-3m", "defect": "Co on a site of Mg", "symbol": "Co_Mg", "level": "(+1/0)", "method": "Every value is calculated by DFT, and not measured, in our plane-wave PAW DFT code. Each is under its method's name: the screened hybrid HSE06; DD-r²SCAN, which is r²SCAN with a share of 1/ε∞ = 0.333 of unscreened exact exchange; the middle-range hybrid HISS; or plain r²SCAN, whose gap is too narrow. The cell has 160 sites, on r²SCAN's lattice, with one mean-value k-point and smooth cutoffs centred on 510 eV (HSE06 and HISS) and 540 eV (DD-r²SCAN and r²SCAN). Each charge's start came from a search of many sites, shapes and spins in r²SCAN and HSE06. HSE06 relaxed those starts. To find two states that a downhill path joins, one charge's structure is then given the other charge and relaxed. Each method relaxed both states at those spins, and followed each along the line through the minima, with closed shells kept unpolarised. Lower electronic states were searched for at both minima's structures, and not at the other points. The points take a looser SCF tolerance than the default, which moved a test's energy by under 0.2 meV. Where the carrier leaves its orbital on the defect, the difference of the two curves is extended as a straight line. Levels have Kumagai and Oba's correction (Phys. Rev. B 89, 195205), and count from that method's own band edges. The ions beyond the cell are added, as a second vibration that a point charge displaces, to the relaxation energies, Huang–Rhys factors, light, barriers and cross-sections. Cross-sections follow Alkauskas, Yan and Van de Walle (Phys. Rev. B 90, 075202), on each method's anharmonic curves. All take HSE06's electron–phonon coupling with the bands within 26 meV of the edge, uncorrected for the cell's charge, and a point charge's Sommerfeld factor at HSE06's harmonic mean mass. That analysis is by our own code. There is no spin–orbit coupling, dispersion term, vibrational entropy or narrowing of the gap by vibrations.", "lab_check": {"result": "This kind missed most of the marks that were set before it was compared with measurements. Only its levels passed. The figures are HSE06's, mostly for Si, Ge and GaN, and no gate oxide or silicon nitride was checked.", "levels": "Passed in HSE06 and DD-r²SCAN, and missed in the other two. 55 of 57 were found, and missed by 0.13 eV on average (10% of the gap), and by up to 0.67. DD-r²SCAN's missed by 0.13, HISS's by 0.18 and r²SCAN's by 0.28. Differences within a host missed by 0.14 eV, which is 90% of their mean size, though those over 0.2 eV had the right sign in 93% of pairs. The only three in oxides (Ga₂O₃ and ZnO) were all about 0.4 eV too shallow (34 to 71% of their depth). HSE06's gaps of GaN and AlN are 8% too narrow, and the other hybrids' 5 to 16% too wide. Oxides' gaps may be further off.", "relaxation_energies": "Missed. 20 were too large by 0.17 eV on average (53% of the measured mean), as an offset and not a factor, and the other hybrids' were larger still. In GaN about 0.07 eV of that comes from how the measured ones are defined. Changes within a host were good to 28%, and those over 0.1 eV had the right sign in 96% of pairs. Ten phonon energies were 37% too low, largely as they leave out the ions beyond the cell.", "light": "Missed. All 16 energies were too low, by 0.45 eV on average (17%; DD-r²SCAN's missed by 12% and HISS's by 11%) and by up to 1.3 in ZnO, though changes over 0.2 eV within a host all had the right sign. Ten widths in GaN were within 11% on average, but their order was unreliable.", "cross_sections": "Missed badly. 30 of 44 got a value. The 16 that release under three times their relaxation energy were off by a median factor of 10, and by up to 10⁵. The other 14 were off by a median factor of about 6,000, and by up to 10¹⁰ or more, nearly all too low, as were all 7 at attractive centres.", "barriers": "Missed. The cross-sections' own had a value for only 11, which missed by 0.02 eV on average, or as much as their size. Of the 16 classical barriers on the curves, 8 were under 0.1 eV, and the rest were 0.12 to 2.3 eV. So a high barrier or a small cross-section here doesn't show that the real capture is slow."}, "known_error": "A random sample, of 69 levels of 25 defects, was repeated in HSE06 in a cell about twice as large, at one k-point. In gaps over 2 eV the levels moved by 0.3% of the gap on average, the relaxation energies by 1.5% of their mean and the barriers by 5% of theirs. In narrower gaps those were 1.3%, 7% and 27%, the last mostly in a few cases. Cross-sections typically moved under twofold, but at worst by over 10⁵ (in Ge). By the later, fuller set of those repeats, about one in nine distances between the minima, and one in seven Huang–Rhys factors, moved by 10% or more. Searching 26 crossings in all coordinates changed their barriers by about 20% of their mean, and lowered 5 by over 0.1 eV. In a small cell, VASP's HSE06 repeated 172 sums of the two relaxation energies to 0.3% of their mean in the wider gaps, and to 0.5% in the narrower. In one more it ended in another electronic state, and was 55% higher. A barrier that rests on an extended curve is rough. Searching 47 defects again, with three times the random moves, found a state that was over 0.1 eV lower at 5 of their 154 stable charges (3%), all in oxides.", "definitions": "Q is the mass-weighted distance along the straight line from the higher charge's minimum (x = 0) to the lower's (x = 1). A charge's relaxation energy is its energy at the other's structure above its own minimum. Its phonon energy is from the cell's curvature along Q about that minimum, and its Huang–Rhys factor counts the phonons in its relaxation. A barrier on the curves is the least classical energy at which the two states meet, with the carrier at its band's edge. Tunnelling or a crossing off the line can make a real activation energy far lower, and a repulsive centre's field adds to it. Marcus's is (released − λ)²/4λ, for the mean relaxation energy λ, where the two are within twofold. A capture is inverted if it releases more than the final charge's relaxation energy. Light's energies are vertical ones, between the level and that band's edge. They're given where they lie in the gap and both charges keep the carrier on the defect, and don't show that it glows. A width is at half height, for a Gaussian. It takes one vibration along the line for all those in the cell, and so is narrower than they would give wherever soft and stiff ones both take part. A cross-section is for direct capture by many phonons alone, into one final structure, and is the coefficient over √(3kT/m), with the density-of-states mass. It leaves out capture through excited or hydrogen-like states, other vibrations, Auger capture and light, so a real one can be far larger. The carrier is taken to be in its band, though many oxides trap holes by themselves. A host's atom between the sites, with an empty site beside it, has sometimes just swung aside by about 1 Å, with its bonds whole. A small v is a vacancy.", "notes_with_values_in_HSE06_unless_they_name_another_method": ["Some of these results are doubtful; see the notes after them."], "band_gap_eV": {"HSE06": 6.54, "DD-r²SCAN": 8.62, "HISS": 7.81, "r²SCAN": 5.69}, "level_above_valence_band_eV": {"HSE06": 2.49, "DD-r²SCAN": 2.96, "HISS": 2.74, "r²SCAN": 2.13}, "distance_between_the_minima_u½Å": {"HSE06": 1.45, "DD-r²SCAN": 1.57, "HISS": 1.5, "r²SCAN": 1.42}, "longest_move_of_an_atom_Å": {"HSE06": 0.16, "DD-r²SCAN": 0.17, "HISS": 0.16, "r²SCAN": 0.16}, "part_of_each_relaxation_energy_from_ions_beyond_the_cell_eV": 0.42, "states": [{"charge": 1, "net_spin_μB": 0, "structure_in_HSE06": "One Co lies on a 6-fold site of Mg, with 6 O at 1.98 Å.", "relaxation_energy_eV": {"HSE06": 1.51, "DD-r²SCAN": 1.72, "HISS": 1.66, "r²SCAN": 1.39}, "phonon_energy_meV": {"HSE06": 69, "DD-r²SCAN": 70, "HISS": 71, "r²SCAN": 66}, "Huang_Rhys_factor": {"HSE06": 21.0, "DD-r²SCAN": 23.0, "HISS": 22.0, "r²SCAN": 19.0}}, {"charge": 0, "net_spin_μB": 1, "structure_in_HSE06": "One Co lies on a 6-fold site of Mg, with 6 O at 2.06 to 2.13 Å.", "relaxation_energy_eV": {"HSE06": 1.65, "DD-r²SCAN": 1.89, "HISS": 1.82, "r²SCAN": 1.53}, "phonon_energy_meV": {"HSE06": 70, "DD-r²SCAN": 70, "HISS": 71, "r²SCAN": 68}, "Huang_Rhys_factor": {"HSE06": 22.0, "DD-r²SCAN": 26.0, "HISS": 24.0, "r²SCAN": 21.0}}], "electron_capture": {"reaction": "Co_Mg(+1) + e⁻ → Co_Mg(0)", "centre": "attractive", "energy_released_eV": {"HSE06": 4.05, "DD-r²SCAN": 5.66, "HISS": 5.07, "r²SCAN": 3.56}, "barrier_rests_on_an_extended_curve_in": "HSE06, DD-r²SCAN, HISS and r²SCAN", "Marcus's_barrier_eV": {"HSE06": 0.97, "DD-r²SCAN": 2.06, "HISS": 1.6, "r²SCAN": 0.75}, "emitted_light_eV": {"HSE06": 2.4, "DD-r²SCAN": 3.77, "HISS": 3.25, "r²SCAN": 2.03}, "its_width_at_0_K_eV": {"HSE06": 0.85, "DD-r²SCAN": 0.91, "HISS": 0.89, "r²SCAN": 0.81}, "absorbed_light_that_frees_the_carrier_eV": {"HSE06": 5.56, "DD-r²SCAN": 7.38, "HISS": 6.73, "r²SCAN": 4.95}, "doubts_on_the_cross_section": "An attractive centre often captures much faster through its hydrogen-like states.", "direct_multiphonon_cross_section_at_300_K_cm²": {"HSE06": 9.9e-23, "DD-r²SCAN": "under 1e-24", "HISS": "under 1e-24", "r²SCAN": 1.8e-21}, "in_HSE06": {"coupling_eV_per_u½Å": 0.0027, "coupling_taken_at": "Co_Mg(0)", "Sommerfeld_factor_at_300_K": 9.9, "coefficient_at_300_K_cm³_per_s": 1.9e-15, "cross_section_cm²": {"150 K": 7.6e-23, "450 K": 3.2e-22}, "its_activation_energy_near_300_K_eV": 0.05}}, "hole_capture": {"reaction": "Co_Mg(0) + h⁺ → Co_Mg(+1)", "centre": "neutral", "energy_released_eV": {"HSE06": 2.49, "DD-r²SCAN": 2.96, "HISS": 2.74, "r²SCAN": 2.13}, "Marcus's_barrier_eV": {"HSE06": 0.13, "DD-r²SCAN": 0.18, "HISS": 0.14, "r²SCAN": 0.08}, "emitted_light_eV": {"HSE06": 0.98, "DD-r²SCAN": 1.24, "HISS": 1.08, "r²SCAN": 0.74}, "its_width_at_0_K_eV": {"HSE06": 0.75, "DD-r²SCAN": 0.8, "HISS": 0.79}, "absorbed_light_that_frees_the_carrier_eV": {"HSE06": 4.14, "DD-r²SCAN": 4.85, "HISS": 4.56, "r²SCAN": 3.66}, "doubts_on_the_cross_section": "The coupling along the line is very weak, as it is where symmetry forbids it, so other vibrations, or a band just past the edge, may carry the capture. The coupling is that of one of several orbitals of nearly the same energy, so the carrier's own may differ. With the coupling at Co_Mg(0) instead, HSE06 gives 5.6e-23 cm².", "direct_multiphonon_cross_section_at_300_K_cm²": {"HSE06": 1.9e-21, "DD-r²SCAN": 4.9e-22, "HISS": 1.3e-21, "r²SCAN": 6.3e-21}, "its_range_among_the_hybrids_in_decades": 0.6, "in_HSE06": {"coupling_eV_per_u½Å": 0.0001, "coupling_taken_at": "Co_Mg(+1)", "Sommerfeld_factor_at_300_K": 1.0, "coefficient_at_300_K_cm³_per_s": 1.5e-14, "cross_section_cm²": {"150 K": 2e-21, "450 K": 2.3e-21}, "its_activation_energy_near_300_K_eV": 0.01}}, "agreement_between_methods": {"the_level_lies": {"in the gap's lower half": "HSE06, DD-r²SCAN, HISS and r²SCAN"}, "the_lower_barrier_on_the_curves_is": {"the hole's": "HSE06, DD-r²SCAN, HISS and r²SCAN"}, "the_electron's_capture_is": {"inverted": "HSE06, DD-r²SCAN, HISS and r²SCAN"}, "the_hole's_capture_is": {"inverted": "HSE06, DD-r²SCAN, HISS and r²SCAN"}, "range_of_λ_among_the_hybrids_as_percent_of_its_mean": 13}, "atoms_in_HSE06": {"orbital_that_takes_the_carrier": "By Löwdin's projections at x = 0.5 and one k-point, which can make like atoms differ, it has 69% on Co1 (mostly d), 7% on O2 (mostly p), 7% on O3 (mostly p), 7% on O1 (mostly p) and 7% on O4 (mostly p), and 0% on the half of the atoms that is furthest from the defect.", "bonds_and_near_distances_that_change_most_Å_from_+1_to_0": ["O2–Mg3 2.263 → 2.084", "Mg2–O3 2.263 → 2.084", "Mg4–O1 2.263 → 2.089", "Mg1–O4 2.262 → 2.089", "O2–Co1 1.976 → 2.132", "O3–Co1 1.976 → 2.132"], "columns": "atom | place at x = 0, in Å from the defect's middle | move to x = 1, in Å | moments at x = 0 and 1, in μB | Bader charges likewise", "nearest_atoms": ["Co1 | 0.00 0.00 0.00 | 0.00 0.00 0.00 | 0.00 0.88 | 1.49 1.24", "O1 | 0.00 0.00 -1.98 | 0.00 0.00 -0.15 | 0.00 0.03 | -1.56 -1.66", "O2 | 1.98 0.00 0.00 | 0.16 0.00 0.00 | 0.00 0.03 | -1.56 -1.67", "O3 | -1.98 0.00 0.00 | -0.16 0.00 0.00 | 0.00 0.03 | -1.56 -1.67", "O4 | 0.00 0.00 1.98 | 0.00 0.00 0.15 | 0.00 0.03 | -1.57 -1.67", "O5 | 0.00 -1.98 0.00 | 0.00 -0.09 0.00 | 0.00 -0.01 | -1.56 -1.64", "O6 | 0.00 1.98 0.00 | 0.00 0.09 0.00 | 0.00 -0.01 | -1.56 -1.64", "Mg1 | 0.00 0.00 4.24 | 0.00 0.00 -0.02 | 0.00 0.00 | 1.74 1.74", "Mg2 | -4.24 0.00 0.00 | 0.02 0.00 0.00 | 0.00 0.00 | 1.74 1.74", "Mg3 | 4.24 0.00 0.00 | -0.02 0.00 0.00 | 0.00 0.00 | 1.74 1.74", "Mg4 | 0.00 0.00 -4.24 | 0.00 0.00 0.02 | 0.00 0.00 | 1.74 1.74"]}, "curves_in_HSE06": {"columns": "x | Q in u½Å | the cell's energy in eV above its own minimum, of Co_Mg(+1) | of Co_Mg(0). Brackets mark a point that the curve leaves out, as one charge's electrons are changing their state there or before it, and a dash one that wasn't obtained.", "points": ["-1.36 | -1.97 | 2.626 | –", "-1.03 | -1.49 | 1.421 | –", "-0.69 | -1.00 | 0.617 | (3.492)", "-0.35 | -0.51 | 0.151 | 2.283", "0.00 | 0.00 | 0.000 | 1.234", "0.25 | 0.36 | 0.072 | 0.689", "0.50 | 0.72 | 0.282 | 0.305", "0.75 | 1.09 | 0.623 | 0.076", "1.00 | 1.45 | 1.089 | 0.000", "1.34 | 1.94 | 1.921 | 0.141", "1.70 | 2.46 | 3.059 | 0.594", "2.07 | 3.00 | 4.508 | 1.417", "2.43 | 3.52 | 6.240 | 2.620"]}, "host_crystal": {"primitive_cell_Å": ["2.1019 -2.1019 0.0000", "-2.1019 0.0000 -2.1019", "2.1019 2.1019 0.0000"], "supercell_matrix": [[1, 4, 5], [-1, -2, 3], [3, -2, -1]], "nearest_image_Å": 12.6, "means_over_directions_in_r²SCAN": {"optical_permittivity": 3.01, "static_permittivity": 9.8, "mean_longitudinal_optical_phonon_meV": 89}, "masses_of_one_band_and_valley_in_HSE06": {"electron": {"density_of_states": 0.36, "harmonic_mean": 0.36}, "hole": {"density_of_states": 2.3, "harmonic_mean": 0.86}}}, "notes_on_the_results": {"notes_with_values_in_HSE06_unless_they_name_another_method": ["In the search for starts Co_Mg(+1) had another spin within 0.1 eV, so its spin is undecided.", "At its own structure Co_Mg(+1) has a lower electronic state than the one whose values are given: by 0.28 eV in DD-r²SCAN (net spin 4 μB) and 0.05 eV in r²SCAN (net spin 0 μB).", "At the other charge's structure Co_Mg(+1) has a lower electronic state than the one whose values are given: by 0.43 eV in HSE06 (net spin 4 μB), 1.07 eV in DD-r²SCAN (net spin 4 μB), 0.45 eV in HISS (net spin 4 μB) and 0.16 eV in r²SCAN (net spin 0 μB).", "This Co_Mg(0) lies 0.76 eV above the lowest that was found at that charge, which has a net spin of 3 μB against this one's 1. The level between the two charges' lowest states is at 1.72 eV from the valence band's edge.", "At its own structure Co_Mg(0) has a lower electronic state than the one whose values are given: by 0.72 eV in HSE06 (net spin 3 μB), 0.86 eV in DD-r²SCAN (net spin 3 μB), 0.68 eV in HISS (net spin 3 μB) and 0.44 eV in r²SCAN (net spin 3 μB).", "At the other charge's structure Co_Mg(0) has a lower electronic state than the one whose values are given: by 0.51 eV in HSE06 (net spin 3 μB), 0.70 eV in DD-r²SCAN (net spin 3 μB), 0.44 eV in HISS (net spin 3 μB) and 0.34 eV in r²SCAN (net spin 3 μB).", "One carrier changes the net spin by only 1 μB, so no single capture joins the two charges' lowest states.", "In HSE06, DD-r²SCAN, HISS and r²SCAN a second electron changes its orbital between the two states, so a real capture probably passes through an excited state."]}, "run_times": ["HSE06 relaxation and search for lower electronic states in our DFT code, 4 runs (160 atoms): 49 to 97 s each on one H100.", "HSE06 in our DFT code: both charges' relaxations, the points of both curves, and the searches for lower electronic states (160 atoms): 340 s on one H100.", "HSE06 relaxation of the perfect supercell, and band edges in the primitive cell, in our DFT code (160 atoms): 14 s on one H200.", "HSE06 electron–phonon couplings with the band edges in our DFT code (160 atoms): 172 s on one H100.", "DD-r²SCAN in our DFT code: both charges' relaxations, the points of both curves, and the searches for lower electronic states (160 atoms): 565 s on one H100.", "DD-r²SCAN relaxation of the perfect supercell, and band edges in the primitive cell, in our DFT code (160 atoms): 20 s on one H200.", "HISS in our DFT code: both charges' relaxations, the points of both curves, and the searches for lower electronic states (160 atoms): 373 s on one H100.", "HISS relaxation of the perfect supercell, and band edges in the primitive cell, in our DFT code (160 atoms): 35 s on one H200.", "r²SCAN in our DFT code: both charges' relaxations, the points of both curves, and the searches for lower electronic states (160 atoms): 3,131 s on 32 vCPUs (Intel Xeon 6975P-C).", "r²SCAN relaxation of the perfect supercell, and band edges in the primitive cell, in our DFT code (160 atoms): 13 s on 32 vCPUs (AMD EPYC)."]}